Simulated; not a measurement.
{"formula": "Y8As3PSe3", "space_group": "R-3m", "property": "electric field gradients and quadrupole couplings", "method": {"name": "r²SCAN+rVV10", "program": "dft", "known_error": "In our tests on 74 crystals, 83 quadrupole couplings of various elements lay typically 10% from the measured ones, and within 25% four times in five, though small ones can be far off."}, "notes": ["The gradients are for atoms at rest. Vzz is the tensor's principal value of largest size. A coupling is the size of eQVzz/h, for the isotope's tabulated quadrupole moment Q (Stone, IAEA, INDC(NDS)-0833, 2021). A site's number counts its element's sites in the structure's order."], "caution": "Some of these results are doubtful; see the notes after them.", "values": {"sites": {"Y1": {"Vzz_1e21_V_per_m2": 0.41, "asymmetry": 0.0}, "Y2": {"Vzz_1e21_V_per_m2": 1.11, "asymmetry": 0.07}, "As": {"Vzz_1e21_V_per_m2": -1.83, "asymmetry": 0.88, "Vzz_axis": "at 47° to its shortest bond (to Y)", "isotope": "75As", "quadrupole_coupling_size_MHz": 13.7, "highest_NQR_line_MHz": 7.71}, "P": {"Vzz_1e21_V_per_m2": -0.38, "asymmetry": 0.0}, "Se": {"Vzz_1e21_V_per_m2": 1.6, "asymmetry": 0.25}}}, "structure": {"cell": {"a": 8.1, "c": 19.891}, "sites": [["Y", "6c", 0, 0, 0.2458], ["Y", "18h", 0.1603, 0.8397, 0.0829], ["As", "9d", 0.5, 0, 0.5], ["P", "3a", 0, 0, 0], ["Se", "9e", 0.5, 0, 0]], "relaxed_in": "r²SCAN+rVV10", "starting_structure": "a calculated one from the Alexandria database"}, "ground_state": {"method": "r²SCAN+rVV10", "program": "dft", "energy_above_hull_meV_per_atom": 39, "magnetic_order": "none"}, "notes_on_the_results": {"notes": ["At As, a coarser mesh of k-points changes the gradient by 5%.", "By Löwdin's projections, As's p orbital along the axis of Vzz holds 1.35 electrons, and the two across it 1.35 each on average. These counts move charge from anions to cations, so they compare only between sites with like neighbours, and to about 0.03 electron. In our tests an imbalance of under 0.2 electron followed the gradient poorly.", "At Y1, Y2, P and Se, a coarser mesh of k-points may change the gradient by up to a quarter, or by 0.04 × 10²¹ V/m² where it is small.", "Where the asymmetry is near 1, Vzz's sign and axis say little."]}, "run_times": {"this_property": ["r²SCAN+rVV10 single point with electric field gradients, 2 runs (15 atoms): 13 s (6×6×6 k-mesh) and 20 s (8×8×8 k-mesh) on 16 vCPUs (AMD EPYC).", "r²SCAN+rVV10 single point (15 atoms, 6×6×6 k-mesh): 18 s on 16 vCPUs (AMD EPYC).", "Together these used 14 vCPU-minutes."]}}